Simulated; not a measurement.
{"formula": "AgInS2", "space_group": "I-42d", "property": "the gap and the moments in a hybrid functional", "method": {"name": "a hybrid functional, starting from the crystal as relaxed in r²SCAN", "program": "dft", "settings": {"hybrid": "B3LYP"}, "run_in": "B3LYP", "as_run": ["The DFT code calculated the crystal as relaxed in r²SCAN, with no atom moved, in B3LYP, which has 20% exact exchange at every range, with parameters fitted to molecules."], "in_general": "Bands and any moments are made self-consistent in the hybrid from the ground state's magnetic order, with atoms held and without spin–orbit coupling. The less a crystal screens, the more exact exchange it needs. In our tests against 125 nonmagnetic solids' measured gaps, HSE06 was mostly nearer where PBE0 gave under 5 eV, which averaged 0.5 too wide. PBE0 was nearer above. Beyond 6.5 eV both fell short. The DFT code gives the levels and the moments, and our own scripts find the band edges among them."}, "notes": ["The DFT code calculated the crystal as relaxed in r²SCAN, with no atom moved, in B3LYP, which has 20% exact exchange at every range, with parameters fitted to molecules."], "values": {"band_gap_by_B3LYP_in_eV": 1.72}, "structure": {"cell": {"a": 5.897, "c": 11.328}, "sites": [["Ag", "4a", 0, 0, 0], ["In", "4b", 0, 0, 0.5], ["S", "8d", 0.2618, 0.25, 0.125]], "relaxed_in": "r²SCAN", "starting_structure": "a measured one from the Crystallography Open Database"}, "notes_on_the_results": {"notes": ["Band gap (B3LYP): 1.72 eV, direct, at Γ. r²SCAN's own gap is 0.82 eV, and direct."]}, "run_times": {"this_calculation": ["B3LYP single point (8 atoms, 75 k-points): 18 s on 16 vCPUs (AMD EPYC).", "B3LYP single point with band energies (8 atoms, 75 k-points, bands at 2 k-points): 58 s on 16 vCPUs (Intel Xeon).", "Together these used 20 vCPU-minutes."]}}